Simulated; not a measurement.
{"formula": "CaGe2O5", "space_group": "P-1", "property": "point defect", "of": {"defect": "Fe on Ge's site", "site": ["Ge", "1b", 0, 0, 0.5]}, "method": {"name": "HSE06 supercell at one k-point, with the atoms held where r²SCAN left them after a search in PBEsol, and corrected for its size", "program": "VASP 6.6.1, with our DFT code for the band gap and the permittivities, and pydefect 0.10.1 for the correction", "known_error": "Twelve levels of V to Ni in five semiconductors, none an oxide or halide, lay 0.2 eV too near the valence band on average and up to 0.75."}, "notes": ["Only the nearest neighbours are listed, so longer bonds may be left out.", "The remaining notes are on the crystal's structure and ground state.", "The gap in r²SCAN is typically 20 to 30% too narrow, by our tests."], "caution": "Some of these results are doubtful; see the notes after them.", "values": {"host_band_gap_eV": 4.62, "stable_charges": [1, 0, -1, -2], "transition_levels": [{"charges": "+1/0", "above_valence_band_eV": 0.48, "below_conduction_band_eV": 4.14}, {"charges": "0/-1", "above_valence_band_eV": 1.61, "below_conduction_band_eV": 3.02}, {"charges": "-1/-2", "above_valence_band_eV": 4.53, "below_conduction_band_eV": 0.09}]}, "structure": {"cell": {"a": 5.424, "b": 5.536, "c": 6.882, "alpha": 105.19, "beta": 101.96, "gamma": 106.73}, "sites": [["Ca", "2i", 0.3387, 0.6807, 0.2308], ["Ge", "1a", 0, 0, 0], ["Ge", "1b", 0, 0, 0.5], ["Ge", "2i", 0.3113, 0.6807, 0.7421], ["O", "2i", 0.068, 0.9299, 0.2459], ["O", "2i", 0.0787, 0.6851, 0.8849], ["O", "2i", 0.2597, 0.3571, 0.5812], ["O", "2i", 0.3, 0.8867, 0.589], ["O", "2i", 0.3777, 0.2346, 0.0656]], "relaxed_in": "r²SCAN", "starting_structure": "a measured one from the Crystallography Open Database"}, "ground_state": {"method": "r²SCAN", "program": "our DFT code", "energy_above_hull_meV_per_atom": 0, "magnetic_order": "none"}, "notes_on_the_results": {"notes": ["Charges from +2 to −4 were calculated, in a supercell of 80 atoms whose images lie 9.9 Å apart. There, at one mean-value k-point, away from Γ, VASP relaxed 34 defect structures with PBEsol, and then, with r²SCAN, the best at each charge that the defect held. A relaxation stops, often at its first step in the second functional, once it is predicted to gain under 4 meV more in the first or 8 meV in the second, and that gain is counted. One that runs out of steps may have up to 50 meV left. The size correction (after Kumagai and Oba) uses a static permittivity of 10.7 to 12.1 by axis. Of three sites it is on the one that is lowest at a charge of −2, by 0.06 and 1.15 eV in PBEsol. Its other charges were started only there, and on another site its levels may differ.", "VASP then ran HSE06 on four of the defect's structures and on the perfect cell, with the atoms held. Those are the states that were stable in r²SCAN or might become so, and the hybrid hasn't tested any other charge. The valence-band top is the perfect cell's highest level, moved by r²SCAN's step from its k-point to the true top, and the gap of 4.6 eV is HSE06's by our DFT code.", "As the Fermi level rises through the gap, the defect's charge goes from +1 to 0, then −1, then −2. (+1/0) lies 0.48 eV above the valence-band top and 4.14 eV below the conduction-band bottom. (0/−1) lies 1.61 eV above the valence-band top and 3.02 eV below the conduction-band bottom. (−1/−2) lies 4.53 eV above the valence-band top and 0.09 eV below the conduction-band bottom.", "Counting from the valence-band top, the study from r²SCAN's energies, in the same gap, has (+1/0) at 1.27 eV; (0/−1) at 2.32 eV.", "At a charge of −2, with four unpaired electrons and 93% of the atoms' spin on one Fe, it has 6 O at 1.94 to 2.14 Å, where Ge had 6 O at 1.83 to 1.95 Å. At a charge of −1, with five unpaired electrons and 87% of the atoms' spin on one Fe, it has 6 O at 1.90 to 2.04 Å, where Ge had 6 O at 1.83 to 1.95 Å. At a charge of 0, with four unpaired electrons and 90% of the atoms' spin on one Fe, it has 6 O at 1.79 to 2.02 Å, where Ge had 6 O at 1.83 to 1.95 Å. At a charge of +1, with three unpaired electrons and 83% of the atoms' spin on one Fe, it has 6 O at 1.78 to 1.91 Å, where Ge had 6 O at 1.83 to 1.95 Å.", "Where Fe has a partly filled d or f shell, its levels are less sure, since its structures and spins are r²SCAN's, and a hybrid too can misplace such a shell. That near the conduction-band bottom, and at so high a charge, (−1/−2) may not lie in the gap at all, given the error of the correction for the cell's size.", "HSE06 often makes so wide a gap too narrow, by a few tenths of an eV or, in the widest, by over 2 eV, so levels may lie further from one edge or both than is given, and one just inside the true gap may be missed.", "Another form of this crystal is 2 meV per atom lower, so this one may be unstable to a distortion that this supercell can't hold."]}, "run_times": {"this_property": ["Our DFT code, r²SCAN single point (16 atoms, 60 k-points): 7 s on 4 vCPUs (AMD EPYC).", "Our DFT code, HSE06 single point with band energies (16 atoms, 36 k-points, bands at 1 k-point): 27 s on 16 vCPUs (AMD EPYC).", "Our DFT code, r²SCAN single point with band energies (16 atoms, 120 k-points, bands at 4 k-points): 8 s on 16 vCPUs (AMD EPYC).", "Our DFT code, r²SCAN DFPT Γ-point phonons, permittivity and Born charges with their ground state (16 atoms, 60 k-points, 60-point k-mesh for the density and further k-points of its own for the field's response): 38 s on 16 vCPUs (AMD EPYC).", "pydefect, finite-size charge corrections, 36 runs: 2 to 4 s each on 4 vCPUs, summing to 94 s.", "Its runs, timed or not, include those on the perfect crystal, and the semilocal search for the defect's structures."]}}